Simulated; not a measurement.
{"series": "Core levels after adsorption of butyl compounds, BuX, on bare Cu(111)", "what_changes": "the head group X", "about": "These values are gathered from the members' own records, and the series may have further members that aren't given here. A pair of members is compared in the methods that have both. The methods disagree on it if two put it in opposite orders, each by more than any stated margin, and it's otherwise too close to tell if one is within that margin. Signs are counted likewise. A percentage is null where the mean size is within the margin. Agreement between methods doesn't show that they're right.", "quantities": [{"quantity": "shift of the named atom's line from the free molecule's, in eV", "methods_and_checks": ["Plane-wave PAW DFT in VASP 6.6.1, as the difference of total energies with and without a core hole, corrected on a surface for the hole's periodic images. Each functional takes the same structure, which r²SCAN+rVV10 in our DFT code relaxed, mostly from a learned potential's proposal. Each element's binding energies are tied to one measured line, so the functionals' agreement on their size shows little, and it's their changes between members that test them. The runs have a frozen core, and on our test molecules r²SCAN's 2p shifts of Al, Si, P and S were on average 6 to 7% larger than all-electron PySCF's, by up to 0.6 eV, and some metals' were off by as large a share or more. A small shift whose initial- and final-state parts nearly cancel can be off by a larger one. A member with unlike atoms of an element gives the sort that its note names. Unless the quantity names an element, that atom can be of another element from one member to the next, as the one that binds comes first. Outside metals each face has its own zero, its vacuum level, so a change of binding energy between faces includes that of their potentials, and spectra wouldn't show it as it stands. Members can differ in their site and coverage, and their own records have the known errors."], "members": [{"member": "BuNH2", "note": "1s of N in BuNH2, bonded to 2 H and C, and to Cu of the surface; counted from free BuNH2's N bonded to 2 H and C; its sort is unchecked against measurements", "r²SCAN": -0.13, "RPBE": -0.32, "PBEsol": -0.13}, {"member": "BuOH", "note": "1s of O in BuOH, bonded to H and C, and to Cu of the surface; counted from free BuOH's O bonded to H and C; its sort is unchecked against measurements", "r²SCAN": -0.93, "RPBE": -1.15, "PBEsol": -0.96}, {"member": "BuSH", "note": "2p3/2 of S in BuSH, bonded to H and C, and to Cu of the surface; counted from free BuSH's S bonded to H and C; its sort is unchecked against measurements", "r²SCAN": -0.56, "RPBE": -0.79, "PBEsol": -0.6}, {"member": "BuPO3H2", "note": "2p3/2 of P in BuPO3H2, bonded to 3 O and C; counted from free BuPO3H2's P bonded to 3 O and C; its sort is unchecked against measurements", "r²SCAN": -0.5, "RPBE": -0.67, "PBEsol": -0.58}], "agreement": {"margin": 0.1, "all methods": {"on_each_member's_sign": {"agree": 4, "disagree": 0}, "on_each_pair's_order": {"agree": 5, "disagree": 0, "too_close_to_tell": 1}}, "RPBE against r²SCAN": {"on_each_member's_sign": {"agree": 4, "disagree": 0}, "on_each_pair's_order": {"agree": 5, "disagree": 0, "too_close_to_tell": 1}, "mean_difference": -0.202, "mean_absolute_difference_as_percent_of_the_mean_size": 38.2, "mean_absolute_difference_in_changes_between_members_as_percent_of_their_mean_size": 8.5}, "PBEsol against r²SCAN": {"on_each_member's_sign": {"agree": 4, "disagree": 0}, "on_each_pair's_order": {"agree": 5, "disagree": 0, "too_close_to_tell": 1}, "mean_difference": -0.0375, "mean_absolute_difference_as_percent_of_the_mean_size": 7.1, "mean_absolute_difference_in_changes_between_members_as_percent_of_their_mean_size": 10.2}}}, {"quantity": "C 1s binding energy from the Fermi level, in eV", "methods_and_checks": ["Plane-wave PAW DFT in VASP 6.6.1, as the difference of total energies with and without a core hole, corrected on a surface for the hole's periodic images. Each functional takes the same structure, which r²SCAN+rVV10 in our DFT code relaxed, mostly from a learned potential's proposal. Each element's binding energies are tied to one measured line, so the functionals' agreement on their size shows little, and it's their changes between members that test them. The runs have a frozen core, and on our test molecules r²SCAN's 2p shifts of Al, Si, P and S were on average 6 to 7% larger than all-electron PySCF's, by up to 0.6 eV, and some metals' were off by as large a share or more. A small shift whose initial- and final-state parts nearly cancel can be off by a larger one. A member with unlike atoms of an element gives the sort that its note names. Unless the quantity names an element, that atom can be of another element from one member to the next, as the one that binds comes first. Outside metals each face has its own zero, its vacuum level, so a change of binding energy between faces includes that of their potentials, and spectra wouldn't show it as it stands. Members can differ in their site and coverage, and their own records have the known errors."], "members": [{"member": "BuNH2", "note": "1s of C in BuNH2, bonded to 2 H, N and C; its own record has a doubt; its sort is unchecked against measurements. With a hole in every cell the work function is under 2 eV, so the species probably draws too many electrons.", "r²SCAN": 285.98, "RPBE": 285.97, "PBEsol": 285.89}, {"member": "BuOH", "note": "1s of C in BuOH, bonded to 2 H, O and C; its sort is unchecked against measurements", "r²SCAN": 286.51, "RPBE": 286.46, "PBEsol": 286.37}, {"member": "BuSH", "note": "1s of C in BuSH, bonded to 2 H, C and S; its sort is unchecked against measurements", "r²SCAN": 285.36, "RPBE": 285.32, "PBEsol": 285.28}, {"member": "BuPO3H2", "note": "1s of C in BuPO3H2, bonded to 2 H, C and P; its sort is unchecked against measurements", "r²SCAN": 285.12, "RPBE": 285.15, "PBEsol": 285.05}], "agreement": {"margin": 0.1, "all methods": {"on_each_member's_sign": {"agree": 4, "disagree": 0}, "on_each_pair's_order": {"agree": 6, "disagree": 0}}, "RPBE against r²SCAN": {"on_each_member's_sign": {"agree": 4, "disagree": 0}, "on_each_pair's_order": {"agree": 6, "disagree": 0}, "mean_difference": -0.0175, "mean_absolute_difference_as_percent_of_the_mean_size": 0.0, "mean_absolute_difference_in_changes_between_members_as_percent_of_their_mean_size": 5.6}, "PBEsol against r²SCAN": {"on_each_member's_sign": {"agree": 4, "disagree": 0}, "on_each_pair's_order": {"agree": 6, "disagree": 0}, "mean_difference": -0.095, "mean_absolute_difference_as_percent_of_the_mean_size": 0.0, "mean_absolute_difference_in_changes_between_members_as_percent_of_their_mean_size": 4.6}}}, {"quantity": "shift from the substrate's own line, of a surface atom that the species has changed, in eV", "methods_and_checks": ["Plane-wave PAW DFT in VASP 6.6.1, as the difference of total energies with and without a core hole, corrected on a surface for the hole's periodic images. Each functional takes the same structure, which r²SCAN+rVV10 in our DFT code relaxed, mostly from a learned potential's proposal. Each element's binding energies are tied to one measured line, so the functionals' agreement on their size shows little, and it's their changes between members that test them. The runs have a frozen core, and on our test molecules r²SCAN's 2p shifts of Al, Si, P and S were on average 6 to 7% larger than all-electron PySCF's, by up to 0.6 eV, and some metals' were off by as large a share or more. A small shift whose initial- and final-state parts nearly cancel can be off by a larger one. A member with unlike atoms of an element gives the sort that its note names. Unless the quantity names an element, that atom can be of another element from one member to the next, as the one that binds comes first. Outside metals each face has its own zero, its vacuum level, so a change of binding energy between faces includes that of their potentials, and spectra wouldn't show it as it stands. Members can differ in their site and coverage, and their own records have the known errors."], "members": [{"member": "BuNH2", "note": "2p3/2 of surface Cu bonded to 9 Cu, and to N of the species; its sort is unchecked against measurements", "r²SCAN": -0.3, "RPBE": -0.29, "PBEsol": -0.28}, {"member": "BuOH", "note": "2p3/2 of surface Cu bonded to 9 Cu, and to O of the species; its sort is unchecked against measurements", "r²SCAN": -0.37, "RPBE": -0.37, "PBEsol": -0.37}, {"member": "BuSH", "note": "2p3/2 of surface Cu bonded to 9 Cu, and to S of the species; its sort is unchecked against measurements", "r²SCAN": -0.01, "RPBE": -0.02, "PBEsol": -0.02}, {"member": "BuPO3H2", "note": "2p3/2 of surface Cu bonded to 9 Cu, and to O of the species; its sort is unchecked against measurements", "r²SCAN": -0.4, "RPBE": -0.41, "PBEsol": -0.4}], "agreement": {"margin": 0.1, "all methods": {"on_each_member's_sign": {"agree": 3, "disagree": 0, "too_close_to_tell": 1}, "on_each_pair's_order": {"agree": 3, "disagree": 0, "too_close_to_tell": 3}}, "RPBE against r²SCAN": {"on_each_member's_sign": {"agree": 3, "disagree": 0, "too_close_to_tell": 1}, "on_each_pair's_order": {"agree": 3, "disagree": 0, "too_close_to_tell": 3}, "mean_difference": -0.0025, "mean_absolute_difference_as_percent_of_the_mean_size": 2.8, "mean_absolute_difference_in_changes_between_members_as_percent_of_their_mean_size": 5.6}, "PBEsol against r²SCAN": {"on_each_member's_sign": {"agree": 3, "disagree": 0, "too_close_to_tell": 1}, "on_each_pair's_order": {"agree": 3, "disagree": 0, "too_close_to_tell": 3}, "mean_difference": 0.0025, "mean_absolute_difference_as_percent_of_the_mean_size": 2.8, "mean_absolute_difference_in_changes_between_members_as_percent_of_their_mean_size": 7.3}}}, {"quantity": "O 1s binding energy from the Fermi level, in eV", "methods_and_checks": ["Plane-wave PAW DFT in VASP 6.6.1, as the difference of total energies with and without a core hole, corrected on a surface for the hole's periodic images. Each functional takes the same structure, which r²SCAN+rVV10 in our DFT code relaxed, mostly from a learned potential's proposal. Each element's binding energies are tied to one measured line, so the functionals' agreement on their size shows little, and it's their changes between members that test them. The runs have a frozen core, and on our test molecules r²SCAN's 2p shifts of Al, Si, P and S were on average 6 to 7% larger than all-electron PySCF's, by up to 0.6 eV, and some metals' were off by as large a share or more. A small shift whose initial- and final-state parts nearly cancel can be off by a larger one. A member with unlike atoms of an element gives the sort that its note names. Unless the quantity names an element, that atom can be of another element from one member to the next, as the one that binds comes first. Outside metals each face has its own zero, its vacuum level, so a change of binding energy between faces includes that of their potentials, and spectra wouldn't show it as it stands. Members can differ in their site and coverage, and their own records have the known errors."], "members": [{"member": "BuOH", "note": "1s of O in BuOH, bonded to H and C, and to Cu of the surface; its sort is unchecked against measurements", "r²SCAN": 532.87, "RPBE": 532.84, "PBEsol": 532.83}, {"member": "BuPO3H2", "note": "1s of O in BuPO3H2, bonded to P, and to Cu of the surface; its sort is unchecked against measurements", "r²SCAN": 531.35, "RPBE": 531.29, "PBEsol": 531.34}], "agreement": {"margin": 0.1, "all methods": {"on_each_member's_sign": {"agree": 2, "disagree": 0}, "on_each_pair's_order": {"agree": 1, "disagree": 0}}, "RPBE against r²SCAN": {"on_each_member's_sign": {"agree": 2, "disagree": 0}, "on_each_pair's_order": {"agree": 1, "disagree": 0}, "mean_difference": -0.045, "mean_absolute_difference_as_percent_of_the_mean_size": 0.0, "mean_absolute_difference_in_changes_between_members_as_percent_of_their_mean_size": 2.0}, "PBEsol against r²SCAN": {"on_each_member's_sign": {"agree": 2, "disagree": 0}, "on_each_pair's_order": {"agree": 1, "disagree": 0}, "mean_difference": -0.025, "mean_absolute_difference_as_percent_of_the_mean_size": 0.0, "mean_absolute_difference_in_changes_between_members_as_percent_of_their_mean_size": 2.0}}}]}